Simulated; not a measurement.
{"formula": "NiAuAl", "space_group": "I4mm", "property": "Mössbauer parameters", "of": {"nucleus": "197Au"}, "method": {"name": "r²SCAN", "program": "dft", "known_error": "Those of linear gold(I) were 11 to 38% too small, and those of square-planar gold(III) up to 1.9 mm/s off, most of all where the measured one is near zero."}, "notes": ["Spin–orbit coupling is left out, which can move the gradients at and beside Au. In our tests it moved some heavy elements' by next to nothing, and Bi's in Bi₂Se₃ by over half."], "values": {"sites": {"Au": {"isomer_shift_mm_per_s": null, "quadrupole_splitting_mm_per_s": -1.37, "Vzz_1e21_V_per_m2": -13.0, "asymmetry": 0, "Vzz_axis": "along c (along its bonds to Al and Ni)"}}}, "structure": {"cell": {"a": 3.018, "c": 9.042}, "sites": [["Ni", "2a", 0, 0, 0], ["Au", "2a", 0, 0, 0.3105], ["Al", "2a", 0, 0, 0.6283]], "relaxed_in": "r²SCAN", "starting_structure": "a calculated one from the Alexandria database"}, "ground_state": {"method": "r²SCAN", "program": "dft", "energy_above_hull_meV_per_atom": 85, "magnetic_order": "none"}, "notes_on_the_results": {"notes": ["The parameters are for atoms at rest. Velocities are for the γ ray of 77.3 keV. The splitting has the sign of eQVzz, for the ground level's tabulated quadrupole moment Q of +547 mb (Stone, IAEA, INDC(NDS)-0833, 2021).", "At Au the isomer shift comes out as +2.16 mm/s.", "By Löwdin's projections in the DFT code, Au's d orbitals hold 9.63 electrons, and dxy + dx²−y² − (dxz + dyz)/2 − dz² is +0.03, with z along the axis of Vzz. These counts move charge from anions to cations, so they compare only between sites with like neighbours, and to about 0.03 electron. A positive imbalance makes Vzz more positive, but uneven p orbitals, which aren't counted, often outweigh it.", "The isomer shift is against a source in Pt, from the density at the nucleus by a straight line that is fitted to the measured shifts of 12 sites. It misses those by nearly a fifth of their range, so the shift isn't given as a value."]}, "run_times": {"this_property": ["r²SCAN single point with electric field gradients (3 atoms, 25,600 k-points): 72 s on 4 vCPUs (Intel Xeon).", "r²SCAN single point with electric field gradients on a coarser k-mesh as a check (3 atoms, 9,600 k-points): 37 s on 4 vCPUs (Intel Xeon).", "r²SCAN single point (3 atoms, 6,561 k-points): 21 s on 4 vCPUs (AMD EPYC).", "Together these used 8.7 vCPU-minutes."]}}